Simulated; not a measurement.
{"material": "amorphous In₂Ti₂O₇ on Si", "family": "amorphous insulators on silicon, germanium and other cubic channels", "design": {"channel": "Si", "host": "Ti", "guest": "In", "share": 0.5, "nitrogen": 0}, "what": "one periodic stack of amorphous In₂Ti₂O₇ and Si(001), with two interfaces", "formula": "In22Ti22O93Si88", "method": "A stack is periodic, with two abrupt interfaces on Si(001), and has no native oxide, interlayer, hydrogen or fixed charge. The insulator has just enough extra anions to take the electrons of the faces' cut bonds. The insulator was melted and quenched between the faces by the learned potential PET-MAD, with every mass set to 25 u, under restraints that keep the channel whole, its back bonds free of anions, the anions apart and the film unpolarised. Then r²SCAN relaxed it for up to about eight steps at one k-point, with the channel's inner planes held, and lined up the two sides by the potentials at their atoms. The insulator's edges are medians over 6 cells of the glass alone, which PET-MAD quenched and r²SCAN relaxed. They are from PBE0 with 1/ε∞ of exact exchange, in one snapshot of PET-MAD's zero-point and 300 K vibrations. The channel's edges are HSE06's at r²SCAN's lattice, with the valence edge raised as spin–orbit coupling raises r²SCAN's. The code is our DFT code, but for the channel's lattice and spin–orbit shift and the glass's ε∞, which are VASP's.", "check_against_measurements": {"summary": "This method failed its check, against internal photoemission from one group on 12 channels and photoemission from seven groups on silicon. Between channels, a change in the insulator's conduction edge over the channel's valence edge was 0.68 eV off (root mean square), where 0.5 was allowed and predicting no change gives 0.70. A change of insulator was 0.69 eV off for electrons, against 0.64, and 0.87 for holes, against 0.92. Without silica, both were about twice as far off as predicting no change. Against internal photoemission, the conduction edges of insulators other than silica lay 0.5 eV too low on silicon, on average, and 0.5 eV too high on germanium. Barriers for holes were 0.7 eV too high on average, and Al₂O₃'s and HfO₂'s on silicon 0.9 to 2.3 eV too high. Nine of the alloy channels weren't compared, SiGe among them. The channel's gap, which the barrier for electrons subtracts, is unchecked, as are the density, the permittivity and the bonds.", "properties": {}}, "caveats": ["The potential feels no long-range field, and it sets where the ions near the interface end up, and so the interface's dipole. Melting eight pairs again in r²SCAN moved their mean barriers by up to 0.7 eV, and the standard errors leave that out.", "A stack has a gap if r²SCAN gives it over 0.3 eV at its one k-point. The others are averaged in, and the mean is unsound if they are the majority.", "By our own rule, a cell is partly crystallised if its cations' strongest Bragg peak is over half a perfect crystal's. Glassy ones have 0.15 to 0.4 of it, and some lie between.", "The hybrid's gaps of these glasses can miss those of real films by about 2 eV either way. Silica's is 9.9 eV against a measured 8.9 (Afanas'ev and Stesmans, 2000)."], "against_photoemission": "This very pair wasn't compared. In the check's TiO₂ on Si, the barrier for holes is 1.13 eV above one group's measured value. This design may miss by another amount.", "this_stack": {"electron_barrier_ev": 0.09, "hole_barrier_ev": 3.192, "r2scan_gap_at_one_k_point_ev": 0.69}, "mean_of_all_stacks": {"electron_barrier_ev": null, "hole_barrier_ev": null, "percent_with_a_gap": 40.0}, "partly_crystallised": false, "strongest_bragg_peak_of_the_cations": 0.194, "mean_atom_of_the_channel_faces": {"bonds_to_insulator_anions": 2.25, "bonds_to_insulator_cations": 0.0, "bonds_along_the_face": 0.0, "share_with_under_four_bonds": 0.0}, "largest_force_left_ev_angstrom": 0.685, "quench_ps": 14.4, "structure_from_learned_potential": {"lattice_angstrom": [[10.88, 0.0, 0.0], [0.0, 10.88, 0.0], [0.0, 0.0, 31.598]], "sites_fractional": [["Si", 0.9875, 0.964, 0.4392], ["Si", 0.2787, 0.2603, 0.4311], ["Si", 0.0328, 0.5086, 0.4275], ["Si", 0.2427, 0.7132, 0.4313], ["Si", 0.5355, 0.0057, 0.4327], ["Si", 0.6907, 0.255, 0.4381], ["Si", 0.517, 0.4248, 0.4524], ["Si", 0.7678, 0.768, 0.4309], ["Si", 0.1445, 0.3727, 0.3854], ["Si", 0.3819, 0.1125, 0.3903], ["Si", 0.1294, 0.8641, 0.3919], ["Si", 0.376, 0.6208, 0.3834], ["Si", 0.6115, 0.3802, 0.3846], ["Si", 0.8946, 0.1236, 0.3958], ["Si", 0.6372, 0.8761, 0.3847], ["Si", 0.8785, 0.6211, 0.3901], ["Si", 0.0053, 0.2505, 0.3465], ["Si", 0.249, 0.9958, 0.3471], ["Si", 0.0001, 0.7485, 0.3457], ["Si", 0.2541, 0.5016, 0.3413], ["Si", 0.4938, 0.2446, 0.344], ["Si", 0.7579, 0.0101, 0.3458], ["Si", 0.5036, 0.7517, 0.3446], ["Si", 0.7506, 0.5011, 0.3455], ["Si", 0.125, 0.125, 0.3013], ["Si", 0.375, 0.375, 0.3013], ["Si", 0.125, 0.625, 0.3013], ["Si", 0.375, 0.875, 0.3013], ["Si", 0.625, 0.125, 0.3013], ["Si", 0.875, 0.375, 0.3013], ["Si", 0.625, 0.625, 0.3013], ["Si", 0.875, 0.875, 0.3013], ["Si", 0.0, 0.0, 0.2582], ["Si", 0.25, 0.25, 0.2582], ["Si", 0.0, 0.5, 0.2582], ["Si", 0.25, 0.75, 0.2582], ["Si", 0.5, 0.0, 0.2582], ["Si", 0.75, 0.25, 0.2582], ["Si", 0.5, 0.5, 0.2582], ["Si", 0.75, 0.75, 0.2582], ["Si", 0.125, 0.375, 0.2152], ["Si", 0.375, 0.125, 0.2152], ["Si", 0.125, 0.875, 0.2152], ["Si", 0.375, 0.625, 0.2152], ["Si", 0.625, 0.375, 0.2152], ["Si", 0.875, 0.125, 0.2152], ["Si", 0.625, 0.875, 0.2152], ["Si", 0.875, 0.625, 0.2152], ["Si", 0.0, 0.25, 0.1722], ["Si", 0.25, 0.0, 0.1722], ["Si", 0.0, 0.75, 0.1722], ["Si", 0.25, 0.5, 0.1722], ["Si", 0.5, 0.25, 0.1722], ["Si", 0.75, 0.0, 0.1722], ["Si", 0.5, 0.75, 0.1722], ["Si", 0.75, 0.5, 0.1722], ["Si", 0.125, 0.125, 0.1291], ["Si", 0.375, 0.375, 0.1291], ["Si", 0.125, 0.625, 0.1291], ["Si", 0.375, 0.875, 0.1291], ["Si", 0.625, 0.125, 0.1291], ["Si", 0.875, 0.375, 0.1291], ["Si", 0.625, 0.625, 0.1291], ["Si", 0.875, 0.875, 0.1291], ["Si", 0.0001, 0.9956, 0.0833], ["Si", 0.249, 0.2542, 0.0889], ["Si", 0.998, 0.5069, 0.0865], ["Si", 0.2528, 0.7526, 0.0833], ["Si", 0.4964, 0.9985, 0.0841], ["Si", 0.7495, 0.2493, 0.0873], ["Si", 0.504, 0.5001, 0.0836], ["Si", 0.7426, 0.7518, 0.084], ["Si", 0.1361, 0.3888, 0.0482], ["Si", 0.3692, 0.1351, 0.0446], ["Si", 0.1403, 0.89, 0.0361], ["Si", 0.3737, 0.6198, 0.0402], ["Si", 0.6369, 0.3733, 0.0409], ["Si", 0.8654, 0.122, 0.0434], ["Si", 0.6188, 0.875, 0.0375], ["Si", 0.8612, 0.6183, 0.0405], ["Si", 0.0079, 0.2545, 0.0132], ["Si", 0.2223, 0.0674, 0.9938], ["Si", 0.0484, 0.7466, 0.9913], ["Si", 0.232, 0.5162, 0.989], ["Si", 0.5068, 0.2452, 0.0032], ["Si", 0.7123, 0.0366, 0.9956], ["Si", 0.486, 0.7507, 0.9938], ["Si", 0.7998, 0.4518, 0.9965], ["O", 0.1394, 0.2634, 0.8862], ["O", 0.4546, 0.715, 0.5499], ["O", 0.3955, 0.6555, 0.7771], ["O", 0.7591, 0.0028, 0.9482], ["Ti", 0.2345, 0.8385, 0.6538], ["In", 0.3393, 0.4714, 0.821], ["In", 0.246, 0.8663, 0.8225], ["In", 0.0851, 0.9213, 0.5429], ["O", 0.7706, 0.5044, 0.9487], ["O", 0.1261, 0.7283, 0.6324], ["O", 0.3723, 0.7467, 0.6229], ["Ti", 0.438, 0.3168, 0.6736], ["Ti", 0.5328, 0.8178, 0.5923], ["O", 0.1686, 0.4994, 0.5645], ["O", 0.6341, 0.6919, 0.803], ["O", 0.1292, 0.6157, 0.4483], ["Ti", 0.1196, 0.3333, 0.5878], ["In", 0.3961, 0.9477, 0.9137], ["O", 0.6799, 0.81, 0.5632], ["O", 0.1105, 0.6098, 0.987], ["O", 0.1004, 0.1595, 0.9868], ["O", 0.888, 0.6792, 0.7841], ["O", 0.5323, 0.1866, 0.8004], ["O", 0.0716, 0.6425, 0.7178], ["O", 0.9991, 0.1779, 0.8076], ["Ti", 0.962, 0.6001, 0.8388], ["O", 0.0872, 0.546, 0.8805], ["O", 0.0401, 0.766, 0.8496], ["O", 0.2818, 0.2937, 0.7931], ["O", 0.1842, 0.5259, 0.788], ["In", 0.1999, 0.6823, 0.9052], ["O", 0.3914, 0.3403, 0.4519], ["O", 0.4801, 0.9692, 0.5899], ["O", 0.1903, 0.3997, 0.9565], ["O", 0.3135, 0.5922, 0.9491], ["O", 0.029, 0.411, 0.6369], ["O", 0.8818, 0.1454, 0.6804], ["O", 0.1874, 0.212, 0.4674], ["O", 0.2858, 0.0806, 0.9459], ["Ti", 0.2389, 0.6459, 0.7464], ["O", 0.1169, 0.9471, 0.6897], ["O", 0.5543, 0.0476, 0.8982], ["In", 0.9113, 0.1121, 0.7486], ["O", 0.3229, 0.0628, 0.7552], ["O", 0.6011, 0.1355, 0.9874], ["O", 0.9399, 0.4586, 0.805], ["O", 0.4026, 0.1925, 0.8652], ["Ti", 0.5839, 0.1983, 0.8643], ["O", 0.6346, 0.1179, 0.4421], ["O", 0.1447, 0.7449, 0.5334], ["O", 0.836, 0.5929, 0.872], ["O", 0.5953, 0.8209, 0.8962], ["O", 0.8459, 0.2241, 0.4382], ["Ti", 0.9994, 0.267, 0.6751], ["O", 0.2975, 0.7561, 0.6994], ["O", 0.4739, 0.2053, 0.635], ["O", 0.3982, 0.6762, 0.8695], ["In", 0.9993, 0.595, 0.6569], ["O", 0.9963, 0.4417, 0.4735], ["O", 0.706, 0.8143, 0.7333], ["O", 0.9051, 0.7205, 0.0027], ["O", 0.4993, 0.4389, 0.7858], ["O", 0.617, 0.7896, 0.646], ["Ti", 0.7509, 0.7486, 0.6786], ["O", 0.686, 0.7155, 0.468], ["O", 0.8963, 0.6741, 0.5355], ["O", 0.3715, 0.4371, 0.8841], ["Ti", 0.7143, 0.4136, 0.8938], ["In", 0.0493, 0.5811, 0.5184], ["In", 0.2781, 0.6678, 0.5706], ["O", 0.9834, 0.3984, 0.7205], ["In", 0.3372, 0.0885, 0.6045], ["O", 0.5558, 0.2974, 0.7162], ["O", 0.8776, 0.864, 0.447], ["O", 0.6067, 0.5483, 0.8885], ["In", 0.5049, 0.7417, 0.4864], ["O", 0.7727, 0.2283, 0.768], ["O", 0.1909, 0.9595, 0.5973], ["Ti", 0.7704, 0.8136, 0.784], ["Ti", 0.6204, 0.3151, 0.7686], ["O", 0.5048, 0.9334, 0.4749], ["O", 0.3986, 0.8459, 0.9682], ["O", 0.4379, 0.4542, 0.6394], ["O", 0.0566, 0.79, 0.9416], ["O", 0.4868, 0.5513, 0.4735], ["O", 0.7418, 0.1171, 0.8613], ["O", 0.3181, 0.7648, 0.4697], ["O", 0.8316, 0.8335, 0.899], ["Ti", 0.8349, 0.7674, 0.5757], ["In", 0.4184, 0.6192, 0.6716], ["O", 0.7188, 0.4715, 0.7596], ["O", 0.9024, 0.9326, 0.7696], ["Ti", 0.3627, 0.1553, 0.8067], ["In", 0.982, 0.9983, 0.6416], ["In", 0.8557, 0.2892, 0.826], ["O", 0.8367, 0.6074, 0.7005], ["O", 0.2228, 0.0584, 0.8304], ["In", 0.0109, 0.2396, 0.485], ["O", 0.4332, 0.3214, 0.9675], ["In", 0.0314, 0.3975, 0.92], ["In", 0.1745, 0.3716, 0.7421], ["O", 0.876, 0.3425, 0.8895], ["O", 0.8434, 0.6783, 0.6249], ["Ti", 0.5488, 0.7988, 0.841], ["O", 0.2668, 0.2563, 0.5823], ["O", 0.3317, 0.0047, 0.6666], ["O", 0.0743, 0.1838, 0.6318], ["O", 0.0027, 0.0265, 0.8835], ["Ti", 0.9926, 0.8639, 0.8928], ["O", 0.9305, 0.9175, 0.5838], ["O", 0.881, 0.8622, 0.6785], ["O", 0.6742, 0.3462, 0.8382], ["O", 0.2909, 0.5096, 0.7119], ["Ti", 0.0923, 0.1354, 0.8533], ["In", 0.0129, 0.8203, 0.7313], ["Ti", 0.7105, 0.9774, 0.8921], ["O", 0.9217, 0.3544, 0.9821], ["In", 0.7224, 0.6823, 0.9214], ["Ti", 0.2412, 0.0869, 0.708], ["O", 0.5564, 0.6577, 0.9594], ["In", 0.5678, 0.0237, 0.6817], ["O", 0.2895, 0.2533, 0.695], ["O", 0.6159, 0.2957, 0.9119], ["O", 0.0876, 0.1834, 0.7226], ["Ti", 0.8756, 0.5192, 0.7499], ["Ti", 0.4504, 0.5713, 0.9097], ["O", 0.1707, 0.7965, 0.7708], ["O", 0.0178, 0.2845, 0.5479], ["In", 0.3129, 0.2737, 0.92], ["O", 0.6315, 0.3422, 0.4756], ["O", 0.2343, 0.8631, 0.8883], ["O", 0.6889, 0.8996, 0.8276], ["O", 0.0225, 0.0223, 0.4872], ["O", 0.4312, 0.9094, 0.8306], ["In", 0.4651, 0.3719, 0.5694], ["O", 0.5704, 0.6164, 0.7091], ["Ti", 0.5532, 0.5908, 0.7644]]}, "structure_after_r2scan": {"lattice_angstrom": [[10.88, 0.0, 0.0], [0.0, 10.88, 0.0], [0.0, 0.0, 31.598]], "sites_fractional": [["Si", 0.9769, 0.9805, 0.4327], ["Si", 0.2778, 0.2706, 0.4316], ["Si", 0.0257, 0.5082, 0.428], ["Si", 0.2355, 0.7128, 0.4376], ["Si", 0.5259, 0.0115, 0.43], ["Si", 0.6822, 0.2571, 0.4341], ["Si", 0.5206, 0.4355, 0.4416], ["Si", 0.769, 0.7743, 0.4315], ["Si", 0.1398, 0.375, 0.386], ["Si", 0.3745, 0.1178, 0.3905], ["Si", 0.13, 0.8684, 0.3934], ["Si", 0.3741, 0.6306, 0.3878], ["Si", 0.6112, 0.3747, 0.3778], ["Si", 0.8849, 0.1322, 0.3901], ["Si", 0.6363, 0.8805, 0.3853], ["Si", 0.874, 0.6216, 0.3912], ["Si", 0.0053, 0.2538, 0.3447], ["Si", 0.2483, 0.9958, 0.3469], ["Si", 0.001, 0.7481, 0.3469], ["Si", 0.2568, 0.503, 0.3435], ["Si", 0.4882, 0.2396, 0.3421], ["Si", 0.7555, 0.0102, 0.3443], ["Si", 0.5057, 0.7527, 0.3457], ["Si", 0.7526, 0.5021, 0.3445], ["Si", 0.125, 0.125, 0.3013], ["Si", 0.375, 0.375, 0.3013], ["Si", 0.125, 0.625, 0.3013], ["Si", 0.375, 0.875, 0.3013], ["Si", 0.625, 0.125, 0.3013], ["Si", 0.875, 0.375, 0.3013], ["Si", 0.625, 0.625, 0.3013], ["Si", 0.875, 0.875, 0.3013], ["Si", 0.0, 0.0, 0.2582], ["Si", 0.25, 0.25, 0.2582], ["Si", 0.0, 0.5, 0.2582], ["Si", 0.25, 0.75, 0.2582], ["Si", 0.5, 0.0, 0.2582], ["Si", 0.75, 0.25, 0.2582], ["Si", 0.5, 0.5, 0.2582], ["Si", 0.75, 0.75, 0.2582], ["Si", 0.125, 0.375, 0.2152], ["Si", 0.375, 0.125, 0.2152], ["Si", 0.125, 0.875, 0.2152], ["Si", 0.375, 0.625, 0.2152], ["Si", 0.625, 0.375, 0.2152], ["Si", 0.875, 0.125, 0.2152], ["Si", 0.625, 0.875, 0.2152], ["Si", 0.875, 0.625, 0.2152], ["Si", 0.0, 0.25, 0.1722], ["Si", 0.25, 0.0, 0.1722], ["Si", 0.0, 0.75, 0.1722], ["Si", 0.25, 0.5, 0.1722], ["Si", 0.5, 0.25, 0.1722], ["Si", 0.75, 0.0, 0.1722], ["Si", 0.5, 0.75, 0.1722], ["Si", 0.75, 0.5, 0.1722], ["Si", 0.125, 0.125, 0.1291], ["Si", 0.375, 0.375, 0.1291], ["Si", 0.125, 0.625, 0.1291], ["Si", 0.375, 0.875, 0.1291], ["Si", 0.625, 0.125, 0.1291], ["Si", 0.875, 0.375, 0.1291], ["Si", 0.625, 0.625, 0.1291], ["Si", 0.875, 0.875, 0.1291], ["Si", 1.0, 0.9942, 0.0842], ["Si", 0.2508, 0.2513, 0.0894], ["Si", 0.9991, 0.5059, 0.0869], ["Si", 0.2531, 0.751, 0.0839], ["Si", 0.4967, 0.9966, 0.0843], ["Si", 0.749, 0.2489, 0.0879], ["Si", 0.5039, 0.501, 0.084], ["Si", 0.7427, 0.7504, 0.0841], ["Si", 0.1339, 0.3821, 0.0494], ["Si", 0.3673, 0.1301, 0.045], ["Si", 0.1362, 0.8839, 0.0373], ["Si", 0.3716, 0.618, 0.0404], ["Si", 0.6337, 0.3709, 0.0418], ["Si", 0.862, 0.1169, 0.045], ["Si", 0.6165, 0.871, 0.0375], ["Si", 0.8604, 0.6146, 0.0415], ["Si", 0.0051, 0.2469, 0.016], ["Si", 0.2181, 0.0594, 0.9958], ["Si", 0.0467, 0.7375, 0.9926], ["Si", 0.2282, 0.5054, 0.9934], ["Si", 0.5053, 0.2414, 0.0044], ["Si", 0.7101, 0.0328, 0.9983], ["Si", 0.4827, 0.747, 0.9939], ["Si", 0.7995, 0.4456, 0.9991], ["O", 0.1324, 0.2526, 0.8893], ["O", 0.4704, 0.7221, 0.5479], ["O", 0.3823, 0.6284, 0.784], ["O", 0.7616, 0.999, 0.9514], ["Ti", 0.2258, 0.8104, 0.6536], ["In", 0.3264, 0.4551, 0.8233], ["In", 0.2518, 0.8576, 0.819], ["In", 0.1033, 0.9397, 0.5428], ["O", 0.7737, 0.4946, 0.9506], ["O", 0.1034, 0.7137, 0.6416], ["O", 0.3532, 0.7354, 0.6177], ["Ti", 0.41, 0.321, 0.6845], ["Ti", 0.5289, 0.8178, 0.5946], ["O", 0.1711, 0.4984, 0.5627], ["O", 0.6257, 0.6766, 0.8076], ["O", 0.1201, 0.6154, 0.4492], ["Ti", 0.1221, 0.3489, 0.5868], ["In", 0.382, 0.9409, 0.9115], ["O", 0.6817, 0.8296, 0.5732], ["O", 0.1065, 0.6003, 0.9912], ["O", 0.0975, 0.1529, 0.9891], ["O", 0.8813, 0.6595, 0.7841], ["O", 0.5267, 0.1679, 0.8056], ["O", 0.0683, 0.6145, 0.7208], ["O", 0.9935, 0.1581, 0.8108], ["Ti", 0.9586, 0.5858, 0.8398], ["O", 0.0814, 0.5377, 0.8826], ["O", 0.0171, 0.7536, 0.8483], ["O", 0.2734, 0.2706, 0.7999], ["O", 0.1685, 0.5016, 0.7914], ["In", 0.2032, 0.667, 0.9072], ["O", 0.3913, 0.3605, 0.4464], ["O", 0.4684, 0.9688, 0.6013], ["O", 0.1856, 0.3932, 0.9581], ["O", 0.3115, 0.5813, 0.9527], ["O", 0.0301, 0.3915, 0.6388], ["O", 0.8801, 0.1239, 0.6816], ["O", 0.1999, 0.2362, 0.4728], ["O", 0.2782, 0.0703, 0.9474], ["Ti", 0.2362, 0.6134, 0.7435], ["O", 0.1152, 0.925, 0.6986], ["O", 0.5561, 0.031, 0.9018], ["In", 0.899, 0.0904, 0.7503], ["O", 0.3079, 0.0291, 0.766], ["O", 0.6004, 0.1321, 0.989], ["O", 0.9287, 0.4391, 0.8069], ["O", 0.3996, 0.1736, 0.8713], ["Ti", 0.5805, 0.1814, 0.8687], ["O", 0.6199, 0.1248, 0.4439], ["O", 0.1182, 0.7389, 0.5388], ["O", 0.8315, 0.5803, 0.8725], ["O", 0.606, 0.8088, 0.8992], ["O", 0.8326, 0.229, 0.4306], ["Ti", 0.0008, 0.239, 0.6769], ["O", 0.3029, 0.7187, 0.7006], ["O", 0.4471, 0.2071, 0.6441], ["O", 0.4065, 0.6719, 0.8764], ["In", 0.9866, 0.5702, 0.6605], ["O", 0.987, 0.4402, 0.4736], ["O", 0.6969, 0.7909, 0.7354], ["O", 0.901, 0.7139, 0.0022], ["O", 0.4934, 0.4165, 0.7921], ["O", 0.5941, 0.748, 0.6482], ["Ti", 0.7495, 0.7315, 0.6806], ["O", 0.6957, 0.7378, 0.4731], ["O", 0.8715, 0.6518, 0.5398], ["O", 0.3657, 0.4294, 0.8862], ["Ti", 0.7105, 0.3995, 0.8952], ["In", 0.0323, 0.5766, 0.5211], ["In", 0.2862, 0.6779, 0.5545], ["O", 0.9686, 0.3782, 0.7227], ["In", 0.308, 0.0841, 0.6142], ["O", 0.539, 0.2828, 0.7213], ["O", 0.8804, 0.8703, 0.4439], ["O", 0.6057, 0.534, 0.8924], ["In", 0.5103, 0.7491, 0.4834], ["O", 0.763, 0.2071, 0.7714], ["O", 0.1831, 0.9344, 0.6141], ["Ti", 0.7642, 0.7939, 0.7858], ["Ti", 0.6118, 0.2958, 0.7722], ["O", 0.479, 0.9326, 0.4694], ["O", 0.3955, 0.8371, 0.9659], ["O", 0.4211, 0.4492, 0.6456], ["O", 0.0621, 0.7764, 0.9427], ["O", 0.4979, 0.577, 0.4511], ["O", 0.74, 0.105, 0.864], ["O", 0.3096, 0.7311, 0.4811], ["O", 0.8353, 0.8221, 0.9048], ["Ti", 0.8346, 0.7611, 0.5788], ["In", 0.4435, 0.6269, 0.6663], ["O", 0.7101, 0.4492, 0.7628], ["O", 0.8948, 0.9116, 0.7719], ["Ti", 0.358, 0.1357, 0.8125], ["In", 0.9908, 0.9688, 0.6452], ["In", 0.8496, 0.2674, 0.8292], ["O", 0.8269, 0.5907, 0.7027], ["O", 0.219, 0.0426, 0.8394], ["In", 0.0185, 0.243, 0.4872], ["O", 0.4313, 0.318, 0.9687], ["In", 0.0266, 0.3893, 0.9224], ["In", 0.1546, 0.344, 0.7501], ["O", 0.8725, 0.3296, 0.8921], ["O", 0.8347, 0.6672, 0.6278], ["Ti", 0.5515, 0.7881, 0.8457], ["O", 0.2615, 0.2565, 0.588], ["O", 0.3358, 0.998, 0.6769], ["O", 0.0916, 0.1505, 0.6416], ["O", 0.9935, 0.0143, 0.887], ["Ti", 0.9957, 0.8499, 0.8936], ["O", 0.9348, 0.8981, 0.5877], ["O", 0.8777, 0.842, 0.6835], ["O", 0.67, 0.3307, 0.8414], ["O", 0.2874, 0.4656, 0.7191], ["Ti", 0.0858, 0.1224, 0.8575], ["In", 0.0113, 0.7946, 0.7365], ["Ti", 0.7143, 0.9655, 0.8966], ["O", 0.919, 0.3472, 0.9852], ["In", 0.7263, 0.6696, 0.9247], ["Ti", 0.2334, 0.06, 0.7159], ["O", 0.5571, 0.6491, 0.9621], ["In", 0.5603, 0.0417, 0.6712], ["O", 0.2756, 0.2298, 0.7055], ["O", 0.6141, 0.2815, 0.9151], ["O", 0.0741, 0.1635, 0.7291], ["Ti", 0.8662, 0.4946, 0.7527], ["Ti", 0.4499, 0.5587, 0.9142], ["O", 0.1684, 0.7645, 0.774], ["O", 0.0147, 0.2928, 0.5501], ["In", 0.3061, 0.2665, 0.923], ["O", 0.6308, 0.3592, 0.4689], ["O", 0.2203, 0.8439, 0.8854], ["O", 0.6885, 0.8854, 0.8293], ["O", 0.9987, 0.0572, 0.4762], ["O", 0.4292, 0.9022, 0.8386], ["In", 0.4554, 0.3534, 0.5814], ["O", 0.5556, 0.5848, 0.7161], ["Ti", 0.5402, 0.5701, 0.7705]]}, "definitions": "The barrier for holes is the channel's valence edge less the insulator's, and that for electrons is the insulator's conduction edge less the channel's. By our own rule, the glass's valence edge passes over one filled level for every 20 anions, which in oxides usually puts it 0.2 to 0.7 eV under the highest, and with nitrogen can put it further. Its conduction edge passes over up to as many empty levels that are spread over fewer than ten atoms.", "notes_on_the_results": {"why_null": "Most of this design's stacks have no gap, so charge can cross their interfaces and pin the line-up. The mean barriers are left null, as are those of each stack with no gap."}, "run_times": ["r²SCAN and HSE06 on the channel's crystal in our DFT code (8 atoms): 26 s on 16 vCPUs (Intel Xeon).", "melt, quench and vibrations of the glass with PET-MAD, 6 runs (110 atoms): 2,303 to 4,123 s each on 4 vCPUs (AMD EPYC).", "r²SCAN relaxation of the glass in our DFT code, 6 runs (110 atoms): 194 to 642 s each on 16 vCPUs (AMD EPYC).", "levels of the glass in our DFT code, once with HSE06 and twice with dielectric-dependent PBE0, 6 runs (110 atoms): 297 to 494 s each on 16 vCPUs (AMD EPYC).", "melt and quench of the insulator on the channel with PET-MAD, 10 runs (225 atoms): 686 to 1,303 s each on 16 vCPUs (AMD EPYC, Intel Xeon).", "r²SCAN relaxation of the stack in our DFT code, 10 runs (225 atoms): 194 to 489 s each on 16 vCPUs (AMD EPYC, Intel Xeon)."]}